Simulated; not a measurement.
{"formula": "Ac2PaSnN5", "space_group": "Cmc2_1", "property": "electric field gradients and quadrupole couplings", "method": {"name": "r²SCAN", "program": "dft", "known_error": "In our tests on 74 crystals, 83 quadrupole couplings of various elements lay typically 10% from the measured ones, and within 25% four times in five, though small ones can be far off."}, "notes": ["The gradients are for atoms at rest. Vzz is the tensor's principal value of largest size. A coupling is the size of eQVzz/h, for the isotope's tabulated quadrupole moment Q (Stone, IAEA, INDC(NDS)-0833, 2021). A site's number counts its element's sites in the structure's order. The gradients are calculated with harder PAW data than usual, which can change the gradients at elements other than Pa by about a tenth.", "Spin–orbit coupling is left out, which can move the gradients at and beside Pa and Sn. In our tests it moved some heavy elements' by next to nothing, and Bi's in Bi₂Se₃ by over half.", "The remaining notes are on the crystal's structure and ground state.", "Few compounds of Pa have been made, so a missing competing phase is likelier than usual.", "The gap in r²SCAN is typically 20 to 30% too narrow, by our tests.", "With spin–orbit coupling a gap in r²SCAN is usually too narrow, so it needn't be nearer the real one than the gap without."], "caution": "Some of these results are doubtful; see the notes after them.", "values": {"sites": {"Ac1": {"Vzz_1e21_V_per_m2": -37.9, "asymmetry": 0.13}, "Ac2": {"Vzz_1e21_V_per_m2": -36.7, "asymmetry": 0.05}, "Pa": {"Vzz_1e21_V_per_m2": -54.8, "asymmetry": 0.52, "Vzz_axis": "along a"}, "Sn": {"Vzz_1e21_V_per_m2": 8.45, "asymmetry": 0.16}, "N1": {"Vzz_1e21_V_per_m2": 5.06, "asymmetry": 0.82, "isotope": "14N", "quadrupole_coupling_size_MHz": 2.5, "highest_NQR_line_MHz": 2.39}, "N2": {"Vzz_1e21_V_per_m2": 0.85, "asymmetry": 0.23, "isotope": "14N", "quadrupole_coupling_size_MHz": 0.421, "highest_NQR_line_MHz": 0.34}, "N3": {"Vzz_1e21_V_per_m2": 1.47, "asymmetry": 0.71, "isotope": "14N", "quadrupole_coupling_size_MHz": 0.726, "highest_NQR_line_MHz": 0.674}, "N4": {"Vzz_1e21_V_per_m2": 2.11, "asymmetry": 0.82, "isotope": "14N", "quadrupole_coupling_size_MHz": 1.04, "highest_NQR_line_MHz": 0.996}, "N5": {"Vzz_1e21_V_per_m2": 5.73, "asymmetry": 0.05, "isotope": "14N", "quadrupole_coupling_size_MHz": 2.83, "highest_NQR_line_MHz": 2.16}}}, "structure": {"cell": {"a": 3.591, "b": 14.991, "c": 11.137}, "sites": [["Ac", "4a", 0, 0.1136, 0], ["Ac", "4a", 0, 0.1301, 0.4128], ["Pa", "4a", 0, 0.2168, 0.6966], ["Sn", "4a", 0, 0.4894, 0.2282], ["N", "4a", 0, 0.0576, 0.6536], ["N", "4a", 0, 0.2822, 0.0689], ["N", "4a", 0, 0.2961, 0.323], ["N", "4a", 0, 0.3699, 0.6924], ["N", "4a", 0, 0.498, 0.9131]], "relaxed_in": "r²SCAN", "starting_structure": "a calculated one from the Alexandria database"}, "ground_state": {"method": "r²SCAN", "program": "dft", "energy_above_hull_meV_per_atom": 0, "magnetic_order": "none"}, "notes_on_the_results": {"notes": ["Where the asymmetry is near 1, Vzz's sign and axis say little."]}, "run_times": {"this_property": ["r²SCAN single point with electric field gradients (18 atoms, 144 k-points, 800 eV cutoff): 7.4 min on 4 vCPUs (Intel Xeon)."]}}